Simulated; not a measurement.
{"guest": "Ga", "face": "W(110)", "about": "Ga in place of W, from the face inwards. That bears on whether it gathers at the face of a growing film of W, or is buried in it.", "method": "Plane-wave PAW DFT in VASP 6.6.1, with its usual datasets at 450 eV. rev-vdW-DF2 made the structures, from the proposals of the learned potential PET-MAD. RPBE, BEEF-vdW and r²SCAN+rVV10 are single points on those, with all lengths scaled to each one's own lattice. The face is an ideal one, in a small cell with no other defect, and energies are electronic unless they say otherwise. The slab is W48, 11.1 Å thick with its lowest 16 atoms held, in a cell of 0.57 nm² by 24.7 Å. Its k-mesh is 3×3 for structures and 5×5 for energies, which are extrapolated from a Gaussian smearing of 0.2 eV, and have a dipole correction. The slab's runs have no spin, and each state was tested for a magnet from one start in rev-vdW-DF2. Against rev-vdW-DF2's, lengths are +0.8% in RPBE, +0.5% in BEEF-vdW, -0.1% in r²SCAN+rVV10. The guest is counted from GaH3 less 3/2 H2, in the gas, and the atom that it replaces from solid W.", "search": "One W atom was replaced in each of 3 of its planes. At each site, PET-MAD relaxed 32 starts up to 1.5 Å off the site, and DFT the lowest one or two that stayed within 2.4 Å of it and left the other atoms on theirs. Any structure in which whole planes of the film had slid was set aside, even if lower, since these values are for the unfaulted film. The guest may be lower between the atoms, on top of the face, or where a neighbour has filled the site, none of which is sought here, and nor is any barrier.", "known_errors": ["Our check against measurements, mostly quoted ones, had only lone atoms in pure metals, with no halogen and only two on a lattice site. It added the interstitials' zero-point energies. For the deepest H's energy against the enthalpy of solution in the bulk, in 14 cases (H), rev-vdW-DF2 was off by a mean 0.11 eV (24% of their mean size), and by 21% in the changes between them, which met our mark. The first figure is 42% in RPBE, 52% in BEEF-vdW and 23% in r²SCAN+rVV10. For the face's state against the deepest, beside the enthalpy of segregation, in 15 cases (C, S, Si and H), rev-vdW-DF2 was off by a mean 0.29 eV (23% of their mean size), and by 56% in the changes between them, which missed our mark. The first figure is 25% in RPBE, 25% in BEEF-vdW and 30% in r²SCAN+rVV10. Those on a lattice site were off by 0.70 eV (50%) and 0.75 eV (79%), against measurements that we had marked beforehand as weak.", "In random samples, the differences between a case's states and tops moved by a mean 0.01 eV (1% of their mean size) and at most 0.10 eV, in 174 cases, with two more k-points each way in rev-vdW-DF2. Lone atoms' formation energies then moved by a mean 0.01 eV (1% of their mean size) and at most 0.14 eV, in 171 cases. The Bader charges' grid wasn't tested.", "Our DFT code, a second code with its own datasets, differed on the energies between states and tops by a mean 0.02 eV (1% of their mean size) and at most 0.14 eV, in 122 cases, and in r²SCAN+rVV10 by a mean 0.02 eV (1% of their mean size) and at most 0.15 eV, in 122 cases. It didn't repeat the formation energies.", "On lattice sites, a larger slab moved those differences in rev-vdW-DF2 by a mean 0.11 eV (13% of their mean size) and at most 0.53 eV, in 18 cases, and the formation energies by a mean 0.09 eV (5% of their mean size) and at most 0.59 eV, in 20 cases.", "Between the atoms, a larger slab moved those differences in rev-vdW-DF2 by a mean 0.08 eV (4% of their mean size) and at most 0.37 eV, in 9 cases, and the formation energies by a mean 0.05 eV (4% of their mean size) and at most 0.20 eV, in 9 cases.", "With three times the starts, on the same potential, 1 of 119 states and 1 of 15 tops were new or over 0.05 eV lower."], "sites": [{"site_under_the_outermost_atoms_Å": 0.0, "the_guest_lies": "in the site", "formation_energy_eV": {"rev-vdW-DF2": -2.47, "RPBE": -2.06, "BEEF-vdW": -2.31, "r²SCAN+rVV10": -2.54, "range": "0.48 eV, 20% of their mean size", "signs": "agree"}, "energy_over_that_at_4.4_Å_eV": {"rev-vdW-DF2": -1.73, "RPBE": -1.68, "BEEF-vdW": -1.77, "r²SCAN+rVV10": -1.73, "range": "0.09 eV, 5% of their mean size", "signs": "agree"}, "in_rev-vdW-DF2": {"move_off_the_site_Å": 0.37, "height_over_the_clean_face's_outermost_atoms_Å": 0.37, "nearest_neighbours_Å": {"W": [2.8, 2.8, 2.8, 2.8, 3.01, 3.01, 3.15, 3.15, 3.36, 3.36]}, "bader_charge_e": -0.14, "largest_move_of_a_film_atom_Å": 0.04, "it_and_its_neighbours_Å": "Ga 0.00 0.00 0.37; W -2.60 -0.95 -0.02; W -0.03 -2.77 -0.02; W 0.03 2.77 -0.02; W 2.60 0.95 -0.02; W 1.30 -0.92 -2.18; W -1.30 0.92 -2.18; W 2.56 -1.81 0.00; W -2.56 1.81 0.00; W -1.28 -1.80 -2.16; W 1.28 1.81 -2.16"}}, {"site_under_the_outermost_atoms_Å": 2.2, "the_guest_lies": "in the site", "formation_energy_eV": {"rev-vdW-DF2": -0.6, "RPBE": -0.22, "BEEF-vdW": -0.4, "r²SCAN+rVV10": -0.65, "range": "0.43 eV, 92% of their mean size", "signs": "agree"}, "energy_over_that_at_4.4_Å_eV": {"rev-vdW-DF2": 0.14, "RPBE": 0.16, "BEEF-vdW": 0.14, "r²SCAN+rVV10": 0.16, "range": "0.02 eV, 13% of their mean size", "signs": "agree"}, "in_rev-vdW-DF2": {"move_off_the_site_Å": 0.01, "height_over_the_clean_face's_outermost_atoms_Å": -2.17, "nearest_neighbours_Å": {"W": [2.75, 2.75, 2.77, 2.77, 2.78, 2.78, 2.78, 2.78, 3.06, 3.06, 3.15, 3.15, 3.15, 3.15]}, "bader_charge_e": 0.02, "largest_move_of_a_film_atom_Å": 0.07, "it_and_its_neighbours_Å": "Ga 0.00 0.00 -2.17; W 1.35 -0.96 0.02; W -1.35 0.96 0.02; W -1.30 0.92 -4.44; W 1.30 -0.92 -4.44; W -0.01 -2.78 -2.17; W -2.61 -0.93 -2.17; W 0.01 2.78 -2.17; W 2.61 0.93 -2.17; W -1.28 -1.82 -0.07; W 1.28 1.82 -0.07; W -1.29 -1.82 -4.41; W 1.29 1.82 -4.41; W -2.58 1.82 -2.17; W 2.58 -1.82 -2.17"}}, {"site_under_the_outermost_atoms_Å": 4.4, "the_guest_lies": "in the site", "formation_energy_eV": {"rev-vdW-DF2": -0.74, "RPBE": -0.38, "BEEF-vdW": -0.55, "r²SCAN+rVV10": -0.82, "range": "0.44 eV, 71% of their mean size", "signs": "agree"}, "in_rev-vdW-DF2": {"move_off_the_site_Å": 0.04, "height_over_the_clean_face's_outermost_atoms_Å": -4.45, "nearest_neighbours_Å": {"W": [2.75, 2.75, 2.77, 2.77, 2.77, 2.77, 2.8, 2.8, 3.12, 3.12, 3.16, 3.16, 3.17, 3.17]}, "bader_charge_e": -0.02, "largest_move_of_a_film_atom_Å": 0.04, "it_and_its_neighbours_Å": "Ga 0.00 0.00 -4.45; W 1.31 -0.93 -6.69; W -1.31 0.93 -6.69; W 2.61 0.93 -4.43; W 0.01 2.77 -4.43; W -0.01 -2.77 -4.43; W -2.61 -0.93 -4.43; W 1.31 -0.93 -2.16; W -1.31 0.92 -2.16; W 1.28 1.81 -6.64; W -1.28 -1.81 -6.64; W 2.58 -1.82 -4.43; W -2.58 1.82 -4.43; W 1.28 1.82 -2.20; W -1.28 -1.82 -2.20"}}], "run_times": ["rev-vdW-DF2 single points on a crystal at several volumes in VASP (1 atoms): 403 s on 16 vCPUs (AMD EPYC).", "RPBE single points on a crystal at several volumes in VASP (1 atoms): 21 s on 16 vCPUs (AMD EPYC).", "BEEF-vdW single points on a crystal at several volumes in VASP (1 atoms): 228 s on 16 vCPUs (Intel Xeon).", "r²SCAN+rVV10 single points on a crystal at several volumes in VASP (1 atoms): 94 s on 16 vCPUs (AMD EPYC).", "a search with the learned potential PET-MAD, 4 runs (48 atoms): 24 to 45 s each on 16 vCPUs (AMD EPYC).", "rev-vdW-DF2 relaxation of a slab in VASP, with the learned potential PET-MAD choosing the steps, 6 runs (48 atoms): 717 to 2,113 s each on 16 vCPUs (AMD EPYC).", "rev-vdW-DF2 single point on a slab in VASP, with Bader's charges by critic2, 4 runs (48 atoms): 610 to 777 s each on 16 vCPUs (AMD EPYC, Intel Xeon).", "RPBE, BEEF-vdW and r²SCAN+rVV10 single points on a slab in VASP, 4 runs (48 atoms): 3,668 to 6,947 s each on 16 vCPUs (AMD EPYC).", "rev-vdW-DF2 test for spin in VASP, 4 runs (48 atoms): 1,117 to 5,286 s each on 16 vCPUs (AMD EPYC).", "rev-vdW-DF2 relaxation of a molecule, and its single points in four functionals, in VASP, 2 runs (2 to 4 atoms): 132 to 321 s each on 16 vCPUs (AMD EPYC)."]}